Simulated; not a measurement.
{"formula": "La2Cu2Au", "space_group": "C2/m", "property": "electric field gradients and quadrupole couplings", "method": {"name": "r²SCAN", "program": "dft", "known_error": "These runs use's own PAW data, which differ from the ground state's."}, "notes": ["The gradients are for atoms at rest. Vzz is the tensor's principal value of largest size. A coupling is the size of eQVzz/h, for the isotope's tabulated quadrupole moment Q (Stone, IAEA, INDC(NDS)-0833, 2021). A site's number counts its element's sites in the structure's order.", "Spin–orbit coupling is left out, which can move the gradients at and beside Au. In our tests it moved some heavy elements' by next to nothing, and Bi's in Bi₂Se₃ by over half."], "values": {"sites": {"La1": {"Vzz_1e21_V_per_m2": 2.97, "asymmetry": 0.19, "isotope": "139La", "quadrupole_coupling_size_MHz": 14.8, "highest_NQR_line_MHz": 3.16}, "La2": {"Vzz_1e21_V_per_m2": 8.51, "asymmetry": 0.05, "isotope": "139La", "quadrupole_coupling_size_MHz": 42.4, "highest_NQR_line_MHz": 9.08}, "Cu1": {"Vzz_1e21_V_per_m2": 6.51, "asymmetry": 0.22, "isotope": "63Cu", "quadrupole_coupling_size_MHz": 34.6, "highest_NQR_line_MHz": 17.5}, "Cu2": {"Vzz_1e21_V_per_m2": -4.83, "asymmetry": 0.15, "isotope": "63Cu", "quadrupole_coupling_size_MHz": 25.7, "highest_NQR_line_MHz": 12.9}, "Au": {"Vzz_1e21_V_per_m2": 30.7, "asymmetry": 0.2, "Vzz_axis": "at 85° to its shortest bond (to Cu)", "isotope": "197Au", "quadrupole_coupling_size_MHz": 406, "highest_NQR_line_MHz": 204}}}, "structure": {"cell": {"a": 10.654, "b": 4.405, "c": 11.397, "beta": 117.1}, "sites": [["La", "4i", 0.0456, 0, 0.3583], ["La", "4i", 0.1977, 0, 0.111], ["Cu", "4i", 0.3743, 0, 0.427], ["Cu", "4i", 0.4864, 0, 0.1051], ["Au", "4i", 0.2665, 0, 0.6758]], "relaxed_in": "r²SCAN", "starting_structure": "a calculated one from the Alexandria database"}, "ground_state": {"method": "r²SCAN", "program": "dft", "energy_above_hull_meV_per_atom": 64, "magnetic_order": "none"}, "notes_on_the_results": {"notes": ["By Löwdin's projections in the DFT code, Au's d orbitals hold 9.59 electrons, and dxy + dx²−y² − (dxz + dyz)/2 − dz² is 0.00, with z along the axis of Vzz. These counts move charge from anions to cations, so they compare only between sites with like neighbours, and to about 0.03 electron. A positive imbalance makes Vzz more positive, but uneven p orbitals, which aren't counted, often outweigh it.", "The gradient at Au is less sure than the known error says. Those of linear gold(I) were 11 to 38% too small, and those of square-planar gold(III) up to 1.9 mm/s off, most of all where the measured one is near zero.", "At La1, La2, Cu1 and Cu2, a coarser mesh of k-points may change the gradient by up to a quarter, or by 0.04 × 10²¹ V/m² where it is small."]}, "run_times": {"this_property": ["r²SCAN single point with electric field gradients (10 atoms, 1,920 k-points): 70 s on 16 vCPUs (Intel Xeon).", "r²SCAN single point with electric field gradients on a coarser k-mesh as a check (10 atoms, 960 k-points): 74 s on 16 vCPUs (Intel Xeon).", "r²SCAN single point (10 atoms, 450 k-points): 21 s on 16 vCPUs (AMD EPYC).", "Together these used 44 vCPU-minutes."]}}